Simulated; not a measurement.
{"molecule": "Lu(OH)3", "what": "The cross section and rate for the ionisation of trihydroxolutetium by electrons, with its polarisability, in the gas", "formula": "H3LuO3", "ligands": {"OH": "hydroxo"}, "about": "Each species is calculated as one molecule in vacuum, in its lowest form found. Molecules are chosen to fill series, and some have never been made.", "series": ["The ions of M(OH)3, in the gas", "The ions of LuX3, in the gas", "The ions of Lu(OH)ₙ, in the gas"], "method": {"structure": "The lowest form found of the neutral, a singlet, from starts that the learned potential OrbMol-v2 proposed. It was relaxed in ωB97X-D3(BJ), in PySCF.", "cross_section": "The binary-encounter-Bethe (BEB) model of Kim and Rudd (Phys. Rev. A 50, 3954), a formula with no fitted constant, on the binding and kinetic energies of Hartree–Fock orbitals from PySCF 2.15.1. Those are in def2-TZVP. The level with the largest share (99%) of the orbital that ωB97X-D3(BJ)'s ion lacks is moved to ωB97M-V's vertical ionisation energy, as is any that lies above that, and the others keep Hartree–Fock's energies, which are often too deep. The rates depend strongly on those levels, so they're rougher than the peak. It's the total over all the ions that a collision gives, but leaves out excitation followed by autoionisation. Orbitals of like energies are listed together. Atoms beyond Ne have that basis uncontracted, and SBKJC core potentials, after Huo and Kim (Chem. Phys. Lett. 319, 576). Ionisation from those cores is left out. Lu has def2's core potential.", "on_G₀W₀'s_levels": "The same sum, on ωB97X-D3(BJ)'s orbitals in that basis, with their binding energies from PySCF's G₀W₀ (density-fitted, by analytic continuation), and with no level moved. Each estimates a band of the photoelectron spectrum, without spin–orbit coupling, though beyond about 20 eV a real band often breaks up into satellites. Levels that DFT puts deeper than 40 eV only keep DFT's energies, and are marked so. A level's make-up is Löwdin's, in the free atoms' orbitals.", "dipole_and_polarisability": "ωB97M-V without its VV10 term, in PySCF, with all electrons in x2c-TZVPPall and diffuse functions. The polarisability is the electronic part alone, from the dipole in small static fields."}, "checks_against_measurements": ["On 1 measured peak cross section of a transition metal's compound, BEB on Hartree–Fock's levels is off by 0.30 Å² (2.0%), but that is too few to judge. BEB on G₀W₀'s levels is off by 9.7%.", "The rates, and the cross sections away from the peak, aren't checked.", "On 23 measured first photoelectron bands of transition metals' compounds (mostly closed shells), G₀W₀ is off by a mean of 0.25 eV (2.6%) and at most 0.7 eV, which passes the limit of 5% that was set beforehand. Their deeper levels aren't checked.", "On 16 measured polarisabilities (of hydrides, halides, three metallocenes and OsO4), ωB97M-V is off by a mean of 0.31 Å³ (3.6%), which passes the limit of 6% that was set beforehand, as do its trends. It had no case like this one, so this counts as unchecked."], "vertical_ionisation_energy_eV": {"ωB97M-V": 10.45, "PBE0-D3(BJ)": 9.88, "r²SCAN-D4": 9.41, "B2GP-PLYP-D3(BJ)": 10.37, "CCSD(T)": 10.74}, "Hartree–Fock_orbitals_[binding_eV,kinetic_eV,electrons]": [[12.1, 64.8, 2, "moved to the ionisation energy"], [12.3, 59.6, 2], [12.6, 57.7, 8], [16.7, 67.0, 4], [17.6, 76.0, 2], [22.9, 845.1, 14], [33.0, 83.4, 4], [34.1, 74.7, 2], [38.1, 99.9, 2], [38.9, 89.1, 4], [73.4, 103.3, 2], [179.7, 688.6, 10], [367.1, 289.9, 6], [552.5, 230.5, 2], [557.8, 794.4, 6]], "BEB_cross_section_Å²": {"12 eV": 0.116, "15 eV": 1.01, "20 eV": 2.77, "30 eV": 5.44, "50 eV": 8.09, "70 eV": 9.1, "100 eV": 9.43, "200 eV": 8.35, "500 eV": 5.57, "1000 eV": 3.66}, "its_peak": {"eV": 98, "Å²": 9.43}, "BEB_rate_coefficient_for_Maxwellian_electrons_m³_per_s": {"kT = 2 eV": {"value": 1.3e-16, "with_the_methods'_highest_and_lowest_ionisation_energies": [1.3e-16, 1.9e-16]}, "kT = 3 eV": {"value": 1.3e-15, "with_the_methods'_highest_and_lowest_ionisation_energies": [1.3e-15, 1.6e-15]}, "kT = 5 eV": {"value": 9.6e-15, "with_the_methods'_highest_and_lowest_ionisation_energies": [9.4e-15, 1.1e-14]}, "kT = 10 eV": {"value": 5.5e-14, "with_the_methods'_highest_and_lowest_ionisation_energies": [5.4e-14, 5.8e-14]}}, "on_G₀W₀'s_levels": {"G₀W₀_levels_[binding_eV,kinetic_eV,electrons,make-up]": [[10.6, 78.4, 2, "98% O 2p"], [10.9, 66.0, 2, "97% O 2p"], [11.2, 62.0, 8, "88% O 2p"], [14.9, 555.8, 2, "60% Lu 4f, 27% O 2p"], [15.1, 203.1, 4, "57% O 2p"], [15.4, 844.0, 8, "99% Lu 4f"], [15.7, 711.1, 4, "83% Lu 4f"], [16.6, 353.0, 2, "45% O 2p, 39% Lu 4f"], [28.9, 80.1, 4, "68% O 2s"], [29.4, 74.8, 2, "73% O 2s"], [35.9, 97.4, 6, "93% Lu 5p"], [66.3, 107.2, 2, "98% Lu 5s", "DFT's"], [155.8, 696.5, 10, "100% Lu 4d", "DFT's"], [332.6, 287.2, 6, "100% Lu 4p", "DFT's"], [512.4, 231.0, 2, "100% Lu 4s", "DFT's"], [521.5, 793.8, 6, "100% O 1s", "DFT's"]], "BEB_cross_section_Å²": {"12 eV": 0.355, "15 eV": 1.56, "20 eV": 3.51, "30 eV": 6.11, "50 eV": 8.78, "70 eV": 9.8, "100 eV": 10.2, "200 eV": 9.24, "500 eV": 6.42, "1000 eV": 4.33}, "its_peak": {"eV": 102, "Å²": 10.2}, "BEB_rate_coefficient_for_Maxwellian_electrons_m³_per_s": {"kT = 2 eV": 2.2e-16, "kT = 3 eV": 1.9e-15, "kT = 5 eV": 1.3e-14, "kT = 10 eV": 6.4e-14}, "agreement": "Its first level, at 10.61 eV, is 1% above ωB97M-V's vertical ionisation energy. Its peak is 8% above that on Hartree–Fock's levels, and its rate at kT = 3 eV is 46% above theirs."}, "in_ωB97M-V": {"dipole_moment_D": 0.0, "mean_polarisability_Å³": 7.02}, "atoms_in_ωB97X-D3(BJ)_Å": "Lu 0.000 0.000 0.000; O -1.144 -1.080 -1.224; H -1.690 -1.590 -1.812; O -0.747 1.621 0.888; H -1.105 2.392 1.315; O 1.889 -0.541 0.335; H 2.790 -0.801 0.493", "run_times": ["ωB97X-D3(BJ) relaxations of a neutral species, with its vibrations, and its single points in four functionals and with spin–orbit coupling, and its ions at that structure, its Hartree–Fock orbitals and its dipole in small fields, in PySCF (7 atoms): 981 s on 4 vCPUs (AMD EPYC).", "ωB97X-D3(BJ) single points of a neutral and its cation, with the neutral's Hartree–Fock orbitals and G0W0 levels, in PySCF (7 atoms): 86 s on 4 vCPUs (AMD EPYC)."]}